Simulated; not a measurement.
{"formula": "K3TlBe2F8", "space_group": "P-3m1", "property": "refractive index and optical absorption", "method": {"name": "r²SCAN by independent particles, moved to HSE06's gap, without excitons, local fields, phonons or spin–orbit coupling", "program": "dft", "known_error": "In our tests on 54 crystals with direct gaps over 1.2 eV, it missed the refractive index measured below the gap by 3% on average, while Abbe numbers were about a quarter too high, and absorption near the edge was often only half the measured."}, "notes": ["If p, d or f levels of Tl form a band edge, spin–orbit coupling mixes them, which can shrink the spread between polarisations.", "The onsets share the error of HSE06's gap. In our tests on ten halides of Tl or Pb, HSE06 without spin–orbit coupling missed the measured gap by 0.3 eV on average, either way.", "In our tests on five halides of Tl or Pb, HSE06's gap with the coupling was 0.4 to 1.0 eV narrower than the measured one.", "The remaining notes are on the crystal's structure and ground state.", "Without spin–orbit coupling, the gap in r²SCAN of a halide of Tl or Pb is typically about 10% too narrow.", "With spin–orbit coupling a gap in r²SCAN is usually too narrow, so it needn't be nearer the real one than the gap without."], "caution": "Some of these results are doubtful; see the notes after them.", "structure": {"cell": {"a": 5.581, "c": 8.605}, "sites": [["K", "1a", 0, 0, 0], ["K", "2d", "1/3", "2/3", 0.2613], ["Tl", "1b", 0, 0, 0.5], ["Be", "2d", "1/3", "2/3", 0.8001], ["F", "2d", "1/3", "2/3", 0.977], ["F", "6i", 0.1822, 0.8178, 0.7372]], "relaxed_in": "r²SCAN", "starting_structure": "a calculated one from the Alexandria database"}, "values": {"refractive_index_at_long_wavelengths": 1.47, "electronic_permittivity": 2.15, "refractive_index_at_589_nm": 1.48, "birefringence_at_long_wavelengths": 0.005, "birefringence_at_589_nm": 0.002, "abbe_number": 48, "onset_of_direct_absorption_at_1_per_μm_eV": 5.81, "onset_above_band_gap_eV": 0.02, "onset_of_direct_absorption_at_10_per_μm_eV": 5.84, "direct_absorption_at_589_nm_per_μm": 0, "efficiency_of_an_ideal_solar_cell_0.5_μm_thick_by_direct_absorption_percent": 0.0}, "ground_state": {"method": "r²SCAN", "program": "dft", "energy_above_hull_meV_per_atom": 59, "magnetic_order": "none"}, "notes_on_the_results": {"notes": ["Every transition is moved up by 0.81 eV, which makes the least direct gap 5.81 eV, as in HSE06. The band gap in HSE06 is 5.79 eV, and without phonons nothing is absorbed between the two.", "The transition across r²SCAN's least direct gap, at M, is allowed: its Kane energy 2|p|²/m is 1.28 eV, as a mean over polarisations (1.9 across c and 0.00 along c).", "Some polarisation reaches 1 per μm at 5.81 eV, and at 6.95 eV all of them do, a spread of 1.13 eV. By axis, it is first reached at 5.81 eV across c and 6.95 eV along c.", "Up to 13 eV, the mean ε₂, smoothed by 0.1 eV, has 5 peaks, of which the lowest in energy and the most prominent are 1.6 at 6.0 eV, 1.0 at 7.1 eV, 2.2 at 9.1 eV and 0.98 at 10.5 eV.", "Spin–orbit coupling, which is left out, narrows the least direct gap by 0.19 eV, and may move the onsets by as much."]}, "run_times": {"this_property": ["HSE06 single point with band energies (14 atoms, 36 k-points, bands at 3 k-points): 28 s on 16 vCPUs (Intel Xeon).", "r²SCAN single point with independent-particle optics (14 atoms, 100 k-points, 98 bands, k·p interpolation between the k-points): 45 s on 4 vCPUs (Intel Xeon).", "r²SCAN single point with independent-particle optics (14 atoms, 100 k-points, 1 k-point for the optics, 30 empty bands): 18 s on 4 vCPUs (Intel Xeon).", "Together these used 12 vCPU-minutes."]}}